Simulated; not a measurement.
{"fragment": "Ru(CH3C(O)CHC(CH2)O)(acac)(CO)2", "formula": "RuC12H13O6", "abbreviations": {"acac": "acetylacetonate, C5H7O2"}, "face": "Ru(10-15)", "about": "Part of a network of reactions for the thermal atomic layer deposition of Ru on itself. The slab was cut from the crystal at rev-vdW-DF2's lattice (a = 2.711, c = 4.276 Å), and is 7.2 Å thick, with its lowest 50% of atoms held. It has narrow (0001) terraces, between steps of both close-packed sorts. In rev-vdW-DF2's tests of this slab with Cl, CO and an adatom, a finer k-mesh than the energies' moved an energy of adsorption by up to 0.01 eV (0.6%), a wider cell (where the site was the same) by 0.01 eV (0.6%), and more held layers by 0.13 eV (7.0%), where the percentages are of those energies' mean size.", "method": "Plane-wave PAW DFT. rev-vdW-DF2 made the structures and vibrations, from starts that learned potentials proposed, and r²SCAN+rVV10, optB88-vdW and RPBE are single points on those structures. optB88-vdW is close kin to rev-vdW-DF2, so their agreement shows little, and RPBE has no dispersion, so it binds large fragments too weakly. A star marks what is adsorbed. Each fragment is alone in its cell on a clean face, where a film that grows is crowded and rough. Energies are electronic, with no zero-point energy unless they say so. The slab is Ru100, with its lowest 50 atoms held, in a cell of 1.69 nm² by 25 Å, with a dipole correction. Its k-mesh is 2×2 shifted for structures and 2×2 shifted for energies, which are extrapolated from a Gaussian smearing of 0.2 eV. Each energy had a search for lower electronic states. rev-vdW-DF2's also tested for a magnet, and the other methods have spin only where it found one. Free molecules and solids were relaxed in rev-vdW-DF2 too, in cells and meshes of their own, and each method has one cutoff for them and the slab. Atoms count as bonded within 1.22 times the sum of their covalent radii plus 0.1 Å, and hollows of different stacking aren't told apart. Wavenumbers are with the slab held still, so by the reduced mass the stretch of a bond to one of its atoms is too low, by up to about half where that atom is much the lighter.", "search": "The learned potential PET-MAD relaxed 112 starts, which were made by docking it at random sites. It then tried 96 changes to the lowest. Another learned potential relaxed 144 more starts. DFT relaxed 5 of the proposed structures. Its state came from none of those searches' starts, but from a second search or a saddle's descent.", "known_errors": ["Against 9 binding energies of H, O and small molecules on Ru, Rh and Ir, derived from measurements, the mean absolute error was 0.33 eV (29% of the mean size) in rev-vdW-DF2, 0.49 (43%) in r²SCAN+rVV10, 0.33 (29%) in optB88-vdW and 0.29 (25%) in RPBE. In rev-vdW-DF2, all of them were too strong. RPBE's error is mostly that of NH₃ and two alkanes, which it binds too weakly or not at all. In rev-vdW-DF2, 7 differences between them of over 0.2 eV (0.61 on average) were 25% off, and 100% had the right sign. So rev-vdW-DF2 missed our pass mark (0.2 eV and 25%, with differences under 50% off and 85% right in sign). Trends between faces are barely tested. No measured case had a halogen, a precursor or a large ligand, or was on Mo or a compound.", "In all 26 whole reactions that were checked against tabulated enthalpies (of metal halides, carbonyls and RuO₄), all four methods put the way from the gaseous precursor to the film too far uphill, by a mean 1.6 to 1.9 eV a molecule (47% to 57% of the mean size). Their spread doesn't show this error, and how it's shared among the steps is unknown.", "A random 75 early fragments were searched again, about three times as hard and from another seed. In rev-vdW-DF2 that found a state over 0.1 eV lower (3% of a mean formation energy) in 6 of them, by at most 0.8 eV. The larger ones among them had had about 50 to 65 starts on PET-MAD, where later ones have 112."], "first_starts_that_became_something_else_on_PET-MAD": {"Ru(CH3C(O)CHC(CH2)O)(acac)(CO)* + CO*": 22, "Ru(CH3C(O)CHC(CH2)O)(CO)2* + acac*": 6, "Ru(CH3C(O)CC(CH2)O)(acac)(CO)2* + H*": 2, "Ru(acac)(CO)2* + CH3C(O)CHC(CH2)O*": 2, "others": 10}, "formation_energy_eV": {"reaction": "Ru(solid) + 12 CH4(g) + 6 H2O(g) → Ru(CH3C(O)CHC(CH2)O)(acac)(CO)2* + 23.5 H2(g)", "rev-vdW-DF2": 9.49, "r²SCAN+rVV10": 10.41, "optB88-vdW": 9.13, "RPBE": 15.82, "range": "6.69 eV, 60% of their mean size (1.28 eV without RPBE)", "signs": "agree"}, "in_rev-vdW-DF2": {"bonded": "Ru to 4 Ru; C to 1 Ru (×5); O to 1 Ru (×5); C to 2 Ru (×2); H to 1 Ru", "bonds_to_the_slab_Å": {"Ru1–Ru(s)": [2.65, 2.69, 2.92, 2.98], "C2–Ru(s)": [2.15], "C5–Ru(s)": [2.36], "O6–Ru(s)": [2.02], "C7–Ru(s)": [2.22, 2.48], "H8–Ru(s)": [1.99], "C9–Ru(s)": [2.17], "O14–Ru(s)": [2.11], "C19–Ru(s)": [2.29, 2.5], "O20–Ru(s)": [1.97], "C21–Ru(s)": [2.21], "O28–Ru(s)": [2.24], "C29–Ru(s)": [2.03], "O30–Ru(s)": [2.27]}, "own_bonds_Å": {"C2–C5": 1.46, "C5–O6": 1.32, "C5–C7": 1.49, "C7–H8": 1.15, "C7–C9": 1.52, "C9–C10": 1.51, "Ru1–O14": 2.17, "C9–O14": 1.42, "C15–C19": 1.51, "C19–O20": 1.35, "C19–C21": 1.46, "C21–C23": 1.42, "C23–C24": 1.49, "Ru1–O28": 2.22, "C23–O28": 1.3, "Ru1–C29": 1.95, "C29–O30": 1.24, "Ru1–C31": 1.86, "C31–O32": 1.16}, "bader_charge_e": -2.16, "bader_charges_e": {"Ru1": 0.7, "C2": -0.19, "C5": 0.6, "O6": -1.03, "C7": -0.2, "C9": 0.35, "C10": 0.02, "O14": -1.0, "C15": 0.02, "C19": 0.5, "O20": -1.0, "C21": -0.14, "C23": 0.71, "C24": 0.0, "O28": -1.11, "C29": 0.54, "O30": -1.11, "C31": 0.89, "O32": -1.11}, "work_function_eV": {"clean": 4.87, "with_it": 4.61}, "d_band_centre_of_the_bonded_atoms_when_clean_eV": -1.43, "largest_move_of_a_slab_atom_Å": 0.15, "wavenumbers_cm-1": "39 57 60 71 75 101 106 123 126 134 146 155 165 170 181 198 207 222 228 242 246 260 266 300 335 341 352 380 381 384 406 412 424 440 448 466 483 488 500 522 535 558 581 591 606 620 656 756 794 802 857 893 893 916 964 971 984 987 988 1001 1018 1088 1122 1134 1163 1199 1214 1233 1306 1330 1340 1346 1353 1374 1401 1410 1411 1414 1417 1425 1440 1486 1946 2411 2905 2913 2937 2949 2986 2987 2997 3019 3038 3044 3059 3068", "poses_and_their_eV_above_it_on_the_structures_mesh": [["Ru to 4 Ru; C to 1 Ru (×5); O to 1 Ru (×5); C to 2 Ru (×2); H to 1 Ru", 0.0], ["Ru to 2 Ru; C to 1 Ru (×5); O to 1 Ru (×5); H to 1 Ru; C to 2 Ru", 0.34], ["Ru to 1 Ru; C to 1 Ru (×6); O to 1 Ru (×3)", 0.4], ["Ru to 1 Ru; C to 1 Ru (×5); O to 1 Ru (×4); C to 2 Ru", 0.63]], "structure_Å": "Ru1 0.00 0.00 1.12; C2 3.56 -5.39 1.53; H3 3.09 -6.38 1.54; H4 4.24 -5.22 2.38; C5 2.68 -4.26 1.30; O6 3.04 -3.06 1.74; C7 1.33 -4.36 0.69; H8 0.91 -5.38 1.02; C9 0.27 -3.32 0.99; C10 -0.31 -3.39 2.39; H11 0.46 -3.05 3.11; H12 -0.57 -4.44 2.63; H13 -1.21 -2.79 2.50; O14 0.66 -2.00 0.63; C15 -5.91 -2.95 2.44; H16 -6.17 -3.89 1.92; H17 -6.71 -2.22 2.26; H18 -5.84 -3.15 3.52; C19 -4.56 -2.45 1.96; O20 -3.57 -3.37 1.98; C21 -4.28 -1.03 2.21; H22 -5.03 -0.50 2.80; C23 -2.99 -0.42 2.19; C24 -2.77 0.79 3.03; H25 -1.78 0.73 3.51; H26 -3.54 0.90 3.80; H27 -2.76 1.70 2.40; O28 -2.00 -0.88 1.49; C29 -0.41 1.90 1.11; O30 -0.93 2.93 1.57; C31 0.82 0.14 2.78; O32 1.34 0.29 3.80; Ru(s) -0.92 0.92 -1.50; Ru(s) 0.36 -1.54 -1.41; Ru(s) 1.18 2.01 -0.15; Ru(s) 2.38 -0.35 -0.10; Ru(s) 4.94 -5.17 -0.11; Ru(s) 3.77 -2.71 -0.11; Ru(s) 1.68 -3.95 -1.46; Ru(s) 0.37 -6.14 -0.74; Ru(s) -0.96 -3.78 -0.74; Ru(s) -4.84 -1.18 0.07; Ru(s) -3.52 -3.63 0.03; Ru(s) -2.30 -1.37 -0.68; Ru(s) -0.21 4.30 -0.10"}, "run_times": ["a search for a fragment's poses with the learned potential PET-MAD (132 atoms): 1,891 s on 16 vCPUs (AMD EPYC).", "relaxations with a learned potential, and not DFT (132 atoms): 43 s on one shared H100.", "rev-vdW-DF2 relaxation of a slab, 6 runs (100 to 132 atoms): 60 to 1,345 s each on 16 vCPUs (AMD EPYC, Intel Xeon).", "rev-vdW-DF2 single point on a slab, with a search for lower electronic states, 3 runs (100 to 132 atoms): 44 to 722 s each on 16 vCPUs (AMD EPYC).", "r²SCAN+rVV10 single point on a slab, with a search for lower electronic states, 2 runs (100 to 132 atoms): 226 to 372 s each on 16 vCPUs (AMD EPYC).", "optB88-vdW single point on a slab, with a search for lower electronic states, 2 runs (100 to 132 atoms): 54 to 274 s each on 16 vCPUs (AMD EPYC, Intel Xeon).", "RPBE single point on a slab, with a search for lower electronic states, 2 runs (100 to 132 atoms): 59 to 74 s each on 16 vCPUs (AMD EPYC, Intel Xeon).", "rev-vdW-DF2 force constants of an adsorbate by finite differences in the DFT code, 6 runs (132 atoms): 1,498 to 4,805 s each on 16 vCPUs (AMD EPYC, Intel Xeon)."]}